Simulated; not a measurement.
{"formula": "Cs2PoBr2Cl4", "space_group": "I4/mmm", "property": "refractive index and optical absorption", "method": {"name": "r²SCAN+rVV10 by independent particles, moved to HSE06's gap, without excitons, local fields, phonons or spin–orbit coupling", "program": "dft", "known_error": "In our tests on 54 crystals with direct gaps over 1.2 eV, it missed the refractive index measured below the gap by 3% on average, while Abbe numbers were about a quarter too high, and absorption near the edge was often only half the measured."}, "notes": ["The onsets share the error of HSE06's gap. We have no test against measurement on compounds of Po or At, and in our tests on 56 of Tl, Pb or Bi, HSE06 without spin–orbit coupling missed the measured gap by 0.5 eV on average, and was usually too wide.", "Coordinates of k are in the reciprocal axes of the conventional cell.", "The remaining notes are on the crystal's structure and ground state.", "Nearly all the compounds of Po from which the hull is built are copies of like elements' compounds, so a missing competing phase is likelier than usual.", "Without spin–orbit coupling, the gap in r²SCAN+rVV10 of a compound of Pb, Bi or Po can be far wider than the real one, as it is in PbTe and Bi₂Te₃.", "With spin–orbit coupling a gap in r²SCAN+rVV10 is usually too narrow, so it needn't be nearer the real one than the gap without."], "caution": "Some of these results are doubtful; see the notes after them.", "values": {"refractive_index_at_long_wavelengths": 1.99, "electronic_permittivity": 3.97, "refractive_index_at_589_nm": 2.08, "refractive_index_at_589_nm_by_polarisation": {"across c": 2.03, "along c": 2.19}, "birefringence_at_long_wavelengths": 0.118, "birefringence_at_589_nm": 0.163, "abbe_number": 14, "onset_of_direct_absorption_at_1_per_μm_eV": 3.9, "onset_above_band_gap_eV": 0.4, "onset_of_direct_absorption_at_10_per_μm_eV": 3.96, "direct_absorption_at_589_nm_per_μm": 0, "efficiency_of_an_ideal_solar_cell_0.5_μm_thick_by_direct_absorption_percent": 0.1}, "structure": {"cell": {"a": 7.568, "c": 10.514}, "sites": [["Cs", "4d", 0, 0.5, 0.25], ["Po", "2a", 0, 0, 0], ["Br", "4e", 0, 0, 0.2624], ["Cl", "8h", 0.244, 0.244, 0]], "relaxed_in": "r²SCAN+rVV10", "starting_structure": "a guess, made by putting other elements into another crystal's structure, with its cell estimated from like compounds, by learned potentials and a fit to DFT's volumes"}, "ground_state": {"method": "r²SCAN+rVV10", "program": "dft", "energy_above_hull_meV_per_atom": 3, "magnetic_order": "none"}, "notes_on_the_results": {"notes": ["Every transition is moved up by 0.49 eV, which makes the least direct gap 3.90 eV, as in HSE06. The band gap in HSE06 is 3.50 eV, and without phonons nothing is absorbed between the two.", "The transition across r²SCAN+rVV10's least direct gap, at the zone-boundary point k = (0.5, 0, 0.5), is allowed: its Kane energy 2|p|²/m is 2.04 eV, as a mean over polarisations (0.94 across c and 4.2 along c).", "Up to 11 eV, the mean ε₂, smoothed by 0.1 eV, has peaks of 5.5 at 4.8 eV, 4.7 at 5.8 eV and 3.9 at 9.1 eV.", "Spin–orbit coupling, which is left out, narrows the least direct gap by 0.94 eV, and may move the onsets by as much. A solar cell's efficiency could be far from this one."]}, "run_times": {"this_property": ["HSE06 single point with band energies (9 atoms, 16 k-points, bands at 2 k-points): 17 s on 16 vCPUs (Intel Xeon).", "r²SCAN+rVV10 single point with independent-particle optics, 2 runs (9 atoms, 75 k-points): 16 s (1 k-point for the optics, 22 empty bands) and 72 s (53 empty bands, k·p interpolation between the k-points) on 4 vCPUs (AMD EPYC).", "Together these used 10 vCPU-minutes."]}}